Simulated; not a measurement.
{"formula": "Ca5Pt2Au2", "space_group": "Cmce", "property": "Bader charges", "method": {"name": "r²SCAN, with Bader's analysis of the density", "program": "our DFT code", "known_error": "In our tests on over 100 crystals, our DFT code's and VASP's mean charges of an element differed by 0.01 e in the median, and by about 0.3 e at most, in perchlorates, where our DFT code's match a calculation with all the electrons."}, "notes": ["Sites are numbered by element in the order of the structure's list, and are given only where an element's atoms differ by 0.05 e or more.", "A Bader charge is not an oxidation state: in a salt it's usually smaller, and in an alloy it also counts how the atoms share the space.", "Our own script averages the atoms' charges, and gives any maximum of the density on a bond between two like atoms of a non-metal or metalloid to those atoms.", "Electrons between the atoms, as in an electride, count as an atom's unless the density has a maximum there.", "The values leave out spin–orbit coupling."], "values": {"mean_charges_e": {"Ca": 1.36, "Pt": -1.85, "Au": -1.56}, "charges_of_unlike_sites_e": {"Ca1": 1.32, "Ca2": 1.37}, "mean_basin_volumes_Å3": {"Ca": 14.4, "Pt": 35.8, "Au": 41.0}}, "structure": {"cell": {"a": 15.164, "b": 7.698, "c": 7.736}, "sites": [["Ca", "4a", 0, 0, 0], ["Ca", "16g", 0.1315, 0.1712, 0.3322], ["Pt", "8f", 0, 0.1257, 0.6262], ["Au", "8d", 0.2049, 0, 0]], "relaxed_in": "r²SCAN", "starting_structure": "a calculated one from the Alexandria database"}, "ground_state": {"method": "r²SCAN", "program": "our DFT code", "energy_above_hull_meV_per_atom": 18, "magnetic_order": "none"}, "run_times": {"this_property": ["Our DFT code, r²SCAN single point with Bader charges (18 atoms, 200 k-points): 18 s on 16 vCPUs (AMD EPYC)."]}}